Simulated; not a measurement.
{"formula": "Ni14IrSn", "space_group": "Amm2", "property": "Bader charges", "method": {"name": "r²SCAN, with Bader's analysis of the density", "program": "our DFT code", "known_error": "In our tests on over 100 crystals, our DFT code's and VASP's mean charges of an element differed by 0.01 e in the median, and by about 0.3 e at most, in perchlorates, where our DFT code's match a calculation with all the electrons."}, "notes": ["Sites are numbered by element in the order of the structure's list, and are given only where an element's atoms differ by 0.05 e or more.", "A Bader charge is not an oxidation state: in a salt it's usually smaller, and in an alloy it also counts how the atoms share the space.", "Our own script averages the atoms' charges, and gives any maximum of the density on a bond between two like atoms of a non-metal or metalloid to those atoms.", "Electrons between the atoms, as in an electride, count as an atom's unless the density has a maximum there.", "The values leave out spin–orbit coupling.", "The remaining notes are on the crystal's structure and ground state.", "r²SCAN can give a metal moments that are too large, or that the real one lacks, and can choose the wrong order."], "structure": {"cell": {"a": 8.213, "b": 5.095, "c": 8.756}, "sites": [["Ni", "2a", 0, 0, 0.0016], ["Ni", "2a", 0, 0, 0.5], ["Ni", "4c", 0.2391, 0, 0.6652], ["Ni", "4c", 0.2453, 0, 0.1667], ["Ni", "4d", 0, 0.2481, 0.2493], ["Ni", "4e", 0.5, 0.2499, 0.0849], ["Ni", "8f", 0.2383, 0.2475, 0.4195], ["Ir", "2b", 0.5, 0, 0.3345], ["Sn", "2b", 0.5, 0, 0.8347]], "relaxed_in": "r²SCAN", "starting_structure": "a calculated one from the Alexandria database"}, "values": {"mean_charges_e": {"Ni": 0.0, "Ir": -0.76, "Sn": 0.73}, "charges_of_unlike_sites_e": {"Ni1": -0.04, "Ni2": 0.01, "Ni3": 0.0, "Ni4": 0.07, "Ni5": -0.01, "Ni6": -0.04, "Ni7": 0.01}, "mean_basin_volumes_Å3": {"Ni": 11.0, "Ir": 16.4, "Sn": 13.3}}, "ground_state": {"method": "r²SCAN", "program": "our DFT code", "energy_above_hull_meV_per_atom": 81, "magnetic_order": "ferromagnetic"}, "run_times": {"this_property": ["Our DFT code, r²SCAN single point with Bader charges (16 atoms, 1,200 k-points, spin-polarised): 9.9 min on 16 vCPUs (Intel Xeon)."]}}